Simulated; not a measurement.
{"formula": "Rb3Li2F6", "space_group": "Fmmm", "property": "plasma frequency and Fermi velocity", "method": {"name": "r²SCAN", "program": "The DFT code and BoltzTraP2 26.3.1", "known_error": "In our tests on 28 metals, its plasma frequencies missed the measured ones by 13% in the median and were mostly too high, most of all in the magnets Fe and FeSn, at 1.7 and 2.6 times the measured."}, "notes": ["BoltzTraP2 interpolated the bands from 510 irreducible k-points. The sums over the Fermi surface are at 300 K, without spin–orbit coupling. The plasma frequency is Drude's, unscreened. All electrons are taken to have one mean free path λ, which isn't calculated. Correlations that make electrons heavier are left out.", "These are the figures of the magnetic order that is given, and can change much with that order.", "The remaining notes are on the crystal's structure and ground state.", "r²SCAN can give a metal moments that are too large, or that the real one lacks, and can choose the wrong order."], "caution": "Some of these results are doubtful; see the notes after them.", "values": {"plasma_frequency_eV": 1.45, "rms_fermi_velocity_1e5_m_per_s": 1.85, "resistivity_times_mean_free_path_1e-16_ohm_m2": 49.1, "lowest_plasma_frequency_eV": 0.05, "highest_plasma_frequency_eV": 2.49, "resistivity_times_mean_free_path_along_best_axis_1e-16_ohm_m2": 17.0, "resistivity_times_mean_free_path_along_worst_axis_1e-16_ohm_m2": null, "spin_polarisation_of_current_percent": -100}, "structure": {"cell": {"a": 5.437, "b": 5.767, "c": 22.647}, "sites": [["Rb", "4a", 0, 0, 0], ["Rb", "8i", 0, 0, 0.1838], ["Li", "8i", 0, 0, 0.3919], ["F", "8i", 0, 0, 0.3097], ["F", "16j", 0.25, 0.25, 0.0882]], "relaxed_in": "r²SCAN", "starting_structure": "a calculated one from the Alexandria database"}, "ground_state": {"method": "r²SCAN", "program": "dft", "energy_above_hull_meV_per_atom": 49, "magnetic_order": "ferromagnetic", "kind_of_order_is_decided_in_this_method": false}, "notes_on_the_results": {"notes": ["The plasma frequency is 2.49 eV along a, 0.35 along b and 0.05 along c, with a root mean square of 1.45.", "The resistivity times λ is 17.0 × 10⁻¹⁶ Ω m² along a, 484 along b and 32000 along c, with a harmonic mean of 49.1. A product of over 999 isn't given as a value, since it is only rough, and the k-mesh's noise can make it far too low.", "The mean plasma frequency is 0.00 eV for the majority spin and 1.45 eV for the minority spin, which add in squares. In these sums the two spins have 0.00 and 0.38 states per eV and atom. With one relaxation time, the current's spin polarisation is 100%, in favour of the minority spin.", "A plasma frequency under 0.2 eV may be mostly the k-mesh's noise.", "Its free electrons move almost only along one direction. Such a metal often opens a gap by a Peierls distortion, which needs a larger cell or less symmetry than the relaxation allows.", "The remaining notes are on the crystal's structure and ground state.", "The crystal's relaxation began in space group I4/mmm with 11 atoms in the primitive cell, and didn't keep that symmetry.", "The magnetic order is undecided, since the lowest states are too close to rank with confidence.", "The ground state's Fermi level lies about 0.3 eV below a gap of about 6.5 eV, with 1 hole between them for every 11 atoms. The crystal's carriers and moments are those of holes in its anions' p bands. A functional without exact exchange spreads such holes too far, and so can a hybrid on the same symmetric structure. A real crystal would probably trap them, on single anions or in bonds between two, and not be a magnetic metal."]}, "run_times": {"this_property": ["r²SCAN single point with band energies, 5 runs (11 atoms, 585 k-points, spin-polarised): from 19 s (bands at 320 k-points) to 42 s (bands at 510 k-points) on 16 vCPUs (Intel Xeon), summing to 2.5 min.", "BoltzTraP2, band interpolation and Boltzmann transport, 3 runs (11 atoms, 12 bands): from 4 s (88 irreducible k-points) to 5 s (510 irreducible k-points) on 4 vCPUs (Intel Xeon), summing to 13 s.", "Together these used 42 vCPU-minutes."]}}